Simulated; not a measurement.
{"formula": "Cs3LaPu2Te6", "space_group": "C2/m", "property": "band gap", "method": {"name": "HSE06, without phonons or spin–orbit coupling", "program": "dft", "known_error": "We have no test on such magnets, and in our tests on four magnetic dioxides of actinides HSE06 missed the measured gap by 0.3 eV on average."}, "notes": ["Whether the gap is direct is judged in the zone of the magnetic cell, which is 4 times as large as the crystal's primitive cell and folds its bands.", "Spin–orbit coupling, which is left out, splits a partly filled f shell, and may change this gap markedly.", "The remaining notes are on the crystal's structure and ground state.", "A partly filled 5f shell has several states in r²SCAN, and a calculation can end in one that is up to 0.1 eV per atom above the lowest, with another gap and another ranking of the magnetic orders.", "r²SCAN+rVV10 can choose the wrong magnetic order, or give one to a crystal that really has none."], "caution": "The crystal's structure or ground state is in some doubt; see the notes after the results.", "structure": {"cell": {"a": 8.077, "b": 13.983, "c": 9.222, "beta": 106.92}, "sites": [["Cs", "2a", 0, 0, 0], ["Cs", "4g", 0, 0.3355, 0], ["La", "2d", 0, 0.5, 0.5], ["Pu", "4h", 0, 0.1668, 0.5], ["Te", "4i", 0.2252, 0, 0.6941], ["Te", "8j", 0.235, 0.3302, 0.6953]], "relaxed_in": "r²SCAN+rVV10", "starting_structure": "a calculated one from the Alexandria database"}, "values": {"band_gap_eV": 2.12, "gap_type": "indirect", "least_direct_gap_eV": 2.17, "band_gap_with_spin_orbit_eV": null}, "ground_state": {"method": "r²SCAN+rVV10", "program": "dft", "energy_above_hull_meV_per_atom": 0, "band_gap_eV": 0.92, "band_gap_with_spin_orbit_eV": 0.77, "magnetic_order": "antiferromagnetic"}, "notes_on_the_results": {"notes": ["HSE06 with spin–orbit coupling isn't set up here for magnets. The change that the coupling makes in r²SCAN+rVV10 would leave a gap of 1.97 eV, but what it does to this partly filled shell there needn't hold in HSE06.", "The remaining notes are on the crystal's structure and ground state.", "The ground state's moments on plutonium are the spins alone, without the orbital moments that spin–orbit coupling brings. The real moments on plutonium, and their order, may be quite different, or they may vanish.", "The ground state's band edges weren't searched for again with spin–orbit coupling, so its gap with that may be too wide."]}, "run_times": {"this_property": ["HSE06 single point with band energies, 2 runs (48 atoms, 4 k-points, bands at 3 k-points, spin-polarised): 2.5 to 4.8 h each on 32 vCPUs (Intel Xeon).", "PBEsol+U single point, 2 runs (48 atoms, 4 k-points, spin-polarised): 33 s to 13 min each on 16 vCPUs (AMD EPYC).", "PBEsol+U search for the lowest filling of the orbitals (48 atoms, 4 k-points, spin-polarised, light settings): 9.9 min on 16 vCPUs (AMD EPYC).", "Together these used 239 vCPU-hours."]}}